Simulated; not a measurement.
{"material": "amorphous SiO₂/largely crystalline HfO₂ with an oxide layer of 50% Dy and 50% Sr", "family": "dipole layers between amorphous silica and largely crystalline hafnia", "design": {"dopant": "Dy", "codopant": "Sr", "share": 50}, "added_cations_1e14_per_cm2": {"Dy": 3.63, "Sr": 3.63}, "method": "Learned potentials made this structure. NEP89 quenched the two films, and PET-MAD relaxed them, and then, with every mass set to 25 u, melted the middle of the stack at 5000 K, held it at 3200 K for 4.5 ps, cooled it to 1400 K in 9 ps and then to 100 K, and relaxed it. r²SCAN in our DFT code at 500 eV (PAW, Γ point, dipole correction) then relaxed it for up to 12 steps, towards 0.12 eV/Å. Atoms tagged 0 stayed where the potentials put them, and those tagged 2 moved as one body. The undoped stacks' and crystalline oxides' values were calculated beforehand in our DFT code, with the same PAW files. A threshold shift is the vacuum step of a blank, which is the same stack with a layer of HfO₂, less this stack's. The learned potential is poor for open 4f shells, so it melted Y in place of Dy, and only the DFT relaxation tells the two apart. There Dy is trivalent, with its 4f electrons held in the core, so their levels are left out of the gap.", "check_against_measurements": "This method missed its check: for six elements, differences between mean shifts were 0.32 V off, where 0.25 was allowed and predicting no change gives 0.44. That supports a large change's direction, and not its size. The other quantities are unchecked. Measured with Dy alone, in other stacks: about −0.25 V from a 1 nm cap, of which an unknown share reached the interface (Van Elshocht et al., Journal of Vacuum Science and Technology B 27, 209, 2009). Measured with Sr alone, in other stacks: the most negative of five caps of unknown dose (Kirsch et al., Applied Physics Letters, 2008), whose shifts were 0.25 to 0.6 V in size (Sivasubramani et al., VLSI Symposium 2007).", "limits": "There is no silicon channel, gate metal or fixed charge, and the layer was put at the interface by hand. The potentials have no explicit long-range electrostatics. PET-MAD's energies favour large dipoles more than r²SCAN's do, so it probably exaggerates differences between layers. The slab's free faces can set its gap. The melt's height is fixed by an assumed volume for each oxide, which the added thickness mostly repeats.", "note": "This is one small glass. Its step scatters from glass to glass by 0.6 to 1.2 V, depending on the layer, so only the mean of many is a prediction. A state's shares are as our DFT code divides it among the atoms, and another division would give other shares.", "caution": "Some of these results are doubtful; see the notes after them.", "zero_of_the_shifts": "The blank only adds HfO₂ to HfO₂, which should shift nothing, yet its vacuum step lies 0.26 ± 0.05 V from that of the stack with no layer, for an unknown cause. So the zero of these shifts is unsure by about that much, and those from the blank were mostly more negative than the measured ones.", "threshold_shift_of_all_cells_V": {"mean": -0.905, "standard_error": 0.085, "cells": 127, "mean_from_the_stack_with_no_layer": -0.65}, "r2SCAN": {"vacuum_step_hafnia_less_silica_eV": -1.07, "slab_gap_eV": 4.078, "highest_filled_state_shares": {"O": 0.92, "Si": 0.04, "Hf": 0.0, "Dy": 0.0, "Sr": 0.03}, "lowest_empty_state_shares": {"O": 0.6, "Si": 0.06, "Hf": 0.08, "Dy": 0.2, "Sr": 0.07}, "threshold_shift_V": -0.755, "largest_force_left_eV_per_angstrom": 3.374, "dopants": {"Dy": {"effective_coordination_number": 5.74, "oxygen_bond_angstrom": 2.291, "share_of_its_oxygens_on_Si": 0.25, "share_of_its_oxygens_on_Hf": 0.75}, "Sr": {"effective_coordination_number": 5.15, "oxygen_bond_angstrom": 2.512, "share_of_its_oxygens_on_Si": 0.58, "share_of_its_oxygens_on_Hf": 0.42}}, "Si_O_Si_bridges": 44, "oxygens_on_one_Si": 8, "O_O_bonds": 0}, "structure_from_the_learned_potentials": {"cell_angstrom": [10.5, 10.5, 29.0], "elements": "O Si O O O O O O Si Si O O O Si O O O Si O O Si O O O Si Si O Si Si Si Si O O O O O O Si Si O Si O Si O O O O O Si Si O O O Si O O O Si O O Si O Si O O Si Si O O O O O Hf O O O Hf O O O O O O O O O Hf O Hf O O O O O O O Hf O O O O O Hf O Hf O O O Hf O Hf Hf Hf O O O Hf O Hf Hf O O O Hf Hf O Hf O Hf O O Hf O O O Hf O Hf Hf Hf O Hf O O Dy Sr O O Dy O O O O Sr Dy O O Sr Dy O Sr O", "tags": "110000110001111101010001101100011000100010010101110001001001010101101000212111222211222212122122111221111212222212121111211221222122111112122111111111111111111111", "positions_angstrom": [[1.036, 4.393, 11.377], [0.811, 1.092, 9.3], [7.84, 9.416, 5.713], [8.157, 5.403, 7.502], [1.144, 0.239, 5.96], [3.814, 4.537, 5.7], [6.711, 8.867, 10.546], [6.902, 0.843, 9.666], [5.002, 1.686, 6.235], [2.759, 5.348, 6.663], [5.724, 2.92, 5.49], [3.612, 1.524, 11.732], [4.51, 10.236, 9.903], [3.328, 0.124, 10.947], [9.372, 3.699, 12.058], [5.71, 8.85, 12.961], [7.448, 3.324, 9.011], [10.011, 5.029, 11.257], [1.737, 1.59, 8.082], [3.654, 7.914, 14.18], [8.158, 5.497, 5.875], [0.932, 2.723, 5.762], [3.029, 6.828, 6.082], [9.34, 5.094, 9.8], [9.667, 7.483, 13.252], [9.995, 9.21, 8.765], [9.849, 8.746, 10.263], [0.398, 2.936, 11.859], [6.322, 9.556, 6.279], [4.019, 7.942, 6.697], [8.679, 4.283, 8.553], [5.278, 5.578, 10.032], [9.936, 6.311, 12.173], [1.177, 5.092, 6.562], [6.14, 9.698, 7.897], [0.122, 8.522, 5.717], [0.999, 9.537, 19.874], [4.744, 5.787, 8.559], [5.435, 4.437, 5.944], [9.903, 0.354, 8.815], [4.995, 5.559, 11.647], [5.652, 0.36, 5.619], [0.051, 3.935, 6.34], [6.286, 5.527, 12.536], [9.838, 3.474, 7.734], [5.374, 2.786, 10.392], [8.956, 8.503, 7.753], [1.849, 0.196, 10.249], [4.204, 8.264, 12.696], [6.263, 2.245, 9.159], [4.578, 7.365, 8.134], [5.369, 8.294, 5.865], [9.338, 4.465, 5.386], [7.151, 9.013, 12.138], [8.583, 6.984, 5.475], [2.973, 9.179, 6.606], [0.251, 2.126, 10.424], [1.333, 9.26, 6.564], [5.412, 1.902, 7.781], [4.029, 4.238, 12.054], [9.041, 8.372, 6.131], [7.766, 10.44, 12.477], [1.845, 1.586, 6.462], [8.156, 7.94, 12.871], [5.596, 4.886, 7.506], [4.724, 2.73, 11.887], [6.079, 9.956, 9.495], [3.397, 1.702, 6.053], [0.287, 8.655, 13.268], [3.217, 5.222, 8.246], [0.969, 8.95, 8.12], [6.674, 5.241, 5.245], [6.204, 7.694, 23.328], [3.847, 7.781, 18.109], [10.16, 5.956, 23.702], [8.504, 2.246, 15.242], [2.496, 2.316, 18.22], [8.961, 2.397, 20.087], [2.102, 9.452, 23.749], [4.907, 9.443, 23.698], [2.42, 4.196, 21.925], [10.201, 4.208, 21.738], [6.292, 9.375, 19.62], [9.309, 3.615, 17.813], [2.102, 5.946, 23.743], [7.676, 0.698, 21.937], [6.202, 0.695, 23.325], [7.348, 9.448, 23.755], [10.205, 4.111, 19.613], [10.207, 0.699, 21.741], [6.279, 3.752, 17.821], [10.152, 2.459, 23.692], [2.426, 0.697, 21.934], [1.004, 2.492, 19.599], [4.957, 7.689, 21.74], [7.679, 7.702, 21.944], [2.44, 9.461, 18.382], [6.491, 0.792, 18.048], [6.285, 2.436, 19.978], [4.95, 4.194, 21.732], [2.096, 2.451, 23.744], [2.668, 9.199, 16.354], [5.146, 0.653, 19.624], [6.161, 5.794, 19.416], [7.534, 9.425, 17.915], [10.209, 7.713, 21.749], [1.151, 0.626, 17.897], [7.673, 4.203, 21.932], [3.54, 5.946, 22.215], [7.343, 2.448, 23.743], [8.791, 5.952, 22.228], [0.953, 4.2, 23.322], [2.664, 6.015, 18.028], [4.956, 0.69, 21.737], [8.971, 9.518, 20.025], [4.905, 5.939, 23.694], [5.195, 7.632, 19.628], [9.132, 7.964, 17.826], [10.177, 7.897, 19.604], [6.494, 5.686, 17.272], [4.901, 2.447, 23.691], [4.888, 5.976, 16.182], [3.777, 9.438, 20.075], [0.958, 7.702, 23.332], [0.953, 0.7, 23.326], [0.968, 5.06, 18.457], [3.542, 9.447, 22.22], [7.348, 5.945, 23.753], [8.786, 2.452, 22.218], [6.661, 9.51, 16.119], [10.158, 9.46, 23.713], [3.537, 2.448, 22.214], [3.744, 2.412, 20.06], [1.916, 6.11, 16.1], [3.603, 4.137, 18.064], [7.64, 2.369, 18.446], [9.028, 0.754, 17.924], [6.198, 4.196, 23.32], [10.343, 0.676, 19.563], [8.795, 9.452, 22.232], [2.427, 7.699, 21.937], [5.029, 4.073, 19.609], [1.805, 2.866, 16.413], [9.36, 5.984, 20.01], [10.238, 1.989, 16.327], [3.269, 4.302, 14.976], [5.625, 2.53, 13.206], [8.004, 5.512, 16.096], [9.954, 6.076, 16.78], [3.674, 5.953, 20.031], [0.767, 2.024, 13.072], [3.266, 9.432, 12.064], [3.732, 0.68, 18.14], [7.688, 4.208, 13.831], [1.619, 8.019, 14.93], [4.088, 6.914, 11.842], [1.279, 7.589, 18.361], [6.8, 0.791, 14.45], [4.817, 8.27, 16.102], [10.0, 6.866, 14.749], [10.103, 10.437, 11.875], [6.377, 7.67, 17.807]]}, "structure_after_r2SCAN": {"cell_angstrom": [10.5, 10.5, 29.0], "elements": "O Si O O O O O O Si Si O O O Si O O O Si O O Si O O O Si Si O Si Si Si Si O O O O O O Si Si O Si O Si O O O O O Si Si O O O Si O O O Si O O Si O Si O O Si Si O O O O O Hf O O O Hf O O O O O O O O O Hf O Hf O O O O O O O Hf O O O O O Hf O Hf O O O Hf O Hf Hf Hf O O O Hf O Hf Hf O O O Hf Hf O Hf O Hf O O Hf O O O Hf O Hf Hf Hf O Hf O O Dy Sr O O Dy O O O O Sr Dy O O Sr Dy O Sr O", "tags": "110000110001111101010001101100011000100010010101110001001001010101101000212111222211222212122122111221111212222212121111211221222122111112122111111111111111111111", "positions_angstrom": [[0.83, 4.303, 11.671], [0.734, 1.175, 9.297], [7.84, 9.416, 5.713], [8.157, 5.403, 7.502], [1.144, 0.239, 5.96], [3.814, 4.537, 5.7], [6.366, 8.868, 10.57], [6.856, 0.821, 9.689], [5.002, 1.686, 6.235], [2.759, 5.348, 6.663], [5.724, 2.92, 5.49], [3.344, 1.577, 11.574], [4.352, 10.345, 9.788], [3.145, 0.144, 10.832], [9.019, 3.931, 11.95], [5.226, 8.506, 12.953], [7.448, 3.324, 9.011], [9.951, 5.161, 11.231], [1.737, 1.59, 8.082], [3.041, 7.34, 13.593], [8.158, 5.497, 5.875], [0.932, 2.723, 5.762], [3.029, 6.828, 6.082], [9.439, 5.103, 9.714], [9.331, 7.585, 12.949], [9.995, 9.21, 8.765], [9.701, 8.747, 10.229], [-0.079, 2.944, 11.914], [6.322, 9.556, 6.279], [4.019, 7.942, 6.697], [8.679, 4.283, 8.553], [5.409, 5.493, 9.968], [10.004, 6.625, 11.791], [1.177, 5.092, 6.562], [6.14, 9.698, 7.897], [0.122, 8.522, 5.717], [0.64, 9.561, 19.026], [4.744, 5.787, 8.559], [5.435, 4.437, 5.944], [9.903, 0.354, 8.815], [4.634, 5.601, 11.394], [5.652, 0.36, 5.619], [0.051, 3.935, 6.34], [5.547, 5.68, 12.654], [9.838, 3.474, 7.734], [5.338, 2.749, 10.364], [8.956, 8.503, 7.753], [1.668, 0.209, 10.202], [3.754, 8.052, 12.327], [6.252, 2.243, 9.146], [4.578, 7.365, 8.134], [5.369, 8.294, 5.865], [9.338, 4.465, 5.386], [6.662, 8.892, 12.198], [8.583, 6.984, 5.475], [2.973, 9.179, 6.606], [0.054, 2.152, 10.466], [1.333, 9.26, 6.564], [5.412, 1.902, 7.781], [3.648, 4.277, 11.57], [9.041, 8.372, 6.131], [7.127, 10.344, 12.637], [1.845, 1.586, 6.462], [7.762, 7.733, 12.563], [5.596, 4.886, 7.506], [4.401, 2.814, 11.687], [5.926, 9.98, 9.47], [3.397, 1.702, 6.053], [-0.328, 8.934, 13.129], [3.217, 5.222, 8.246], [0.969, 8.95, 8.12], [6.674, 5.241, 5.245], [5.772, 7.703, 22.524], [3.486, 7.807, 17.32], [9.728, 5.964, 22.898], [7.715, 2.268, 15.418], [2.097, 2.393, 17.479], [8.544, 2.394, 19.204], [1.67, 9.46, 22.945], [4.475, 9.452, 22.894], [1.988, 4.205, 21.121], [9.769, 4.216, 20.934], [5.92, 9.492, 18.884], [9.178, 3.674, 17.016], [1.671, 5.954, 22.939], [7.244, 0.706, 21.133], [5.77, 0.703, 22.521], [6.916, 9.456, 22.951], [9.863, 4.055, 18.886], [9.775, 0.707, 20.937], [5.976, 3.848, 17.019], [9.72, 2.467, 22.888], [1.994, 0.705, 21.13], [0.652, 2.428, 18.913], [4.525, 7.697, 20.936], [7.247, 7.71, 21.14], [2.133, 9.522, 17.57], [6.112, 0.807, 17.071], [5.951, 2.421, 19.025], [4.518, 4.202, 20.928], [1.664, 2.459, 22.94], [2.556, 9.337, 15.554], [4.828, 0.732, 18.796], [5.769, 5.826, 18.777], [7.239, 9.422, 17.21], [9.777, 7.721, 20.945], [0.783, 0.685, 17.047], [7.241, 4.211, 21.128], [3.109, 5.954, 21.411], [6.912, 2.456, 22.939], [8.359, 5.96, 21.424], [0.521, 4.208, 22.518], [2.371, 6.016, 17.376], [4.524, 0.699, 20.933], [8.591, 9.501, 19.255], [4.474, 5.948, 22.89], [4.796, 7.722, 18.876], [8.755, 7.929, 17.103], [9.824, 7.919, 18.807], [6.314, 5.792, 16.715], [4.469, 2.455, 22.887], [4.759, 5.983, 15.561], [3.388, 9.455, 19.265], [0.526, 7.71, 22.528], [0.521, 0.709, 22.522], [0.783, 5.011, 17.944], [3.11, 9.456, 21.416], [6.916, 5.953, 22.949], [8.354, 2.46, 21.414], [6.461, 9.298, 15.38], [9.726, 9.468, 22.908], [3.105, 2.456, 21.41], [3.374, 2.465, 19.282], [1.593, 6.059, 15.481], [3.318, 4.146, 17.262], [7.387, 2.39, 17.306], [8.703, 0.623, 17.148], [5.766, 4.204, 22.516], [9.959, 0.681, 18.765], [8.363, 9.46, 21.428], [1.995, 7.708, 21.133], [4.735, 4.041, 18.807], [1.367, 2.964, 15.698], [9.006, 5.97, 19.133], [9.994, 1.895, 15.472], [3.101, 4.519, 14.342], [5.099, 2.766, 13.126], [7.791, 5.526, 15.53], [9.759, 5.925, 16.274], [3.278, 6.018, 19.277], [-0.162, 1.975, 13.18], [3.049, 9.459, 11.928], [3.359, 0.771, 17.364], [7.092, 4.2, 13.636], [1.202, 8.034, 14.529], [3.772, 6.99, 11.093], [0.882, 7.613, 17.462], [5.976, 0.916, 14.504], [4.588, 8.141, 15.299], [9.732, 6.805, 14.301], [9.272, 10.551, 11.554], [6.006, 7.735, 17.19]]}, "notes_on_the_results": {"known_limit": "Where our DFT code holds a lanthanide's 4f shell in the core, it uses pslibrary's PAW files with an added f projector. That projector was set by agreement with VASP, so a repeat in VASP isn't wholly independent. "}, "run_times": ["melt and quench of 2 cells with the learned potential PET-MAD, 64 runs (162 atoms): 2,756 to 5,917 s each on 4 vCPUs (AMD EPYC, Intel Xeon).", "r²SCAN relaxation in our DFT code, 128 runs (162 atoms): 117 to 657 s each on 16 vCPUs (AMD EPYC, Intel Xeon).", "HSE06 single point in our DFT code, 3 runs (162 atoms): 577 to 1,061 s each on 16 vCPUs (AMD EPYC, Intel Xeon)."]}